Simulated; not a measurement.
{"formula": "KHoW2O8", "space_group": "C2/c", "property": "surface energy and band edges", "of": {"face": "(0 0 1)", "termination": "O, with O at 0.15 Å and O at 0.54 Å beneath it as cut"}, "method": {"name": "r²SCAN on a slab, with HSE06 for the band edges that are marked so", "program": "our DFT code", "known_error": "In our tests on ten faces, ionisation energies were on average 0.4 eV off in HSE06 and 0.8 in r²SCAN, and up to 1.1 and 1.7 too low (MgO), and seven faces' affinities 0.3 and 0.4 eV off on average, and up to 0.9 and 1.2; the surface energy is untested."}, "notes": ["The band edges are the crystal's own, and leave out the face's states in the gap.", "The cut breaks 10.9 K–O (2.80 to 3.01 Å), 7.3 W–O (1.96 to 2.30 Å) and 3.6 Ho–O (2.32 Å) bonds per nm², for the two new faces together.", "The band edges leave out the 4f levels of Ho, which may really lie in the gap and set the ionisation energy or the affinity.", "The slab is bare and stoichiometric. A learned potential (PET-OMat) chose its cut and starting positions, from which r²SCAN relaxed it, with its middle held. A reconstruction may have been missed.", "The values leave out spin–orbit coupling.", "The remaining notes are on the crystal's structure and ground state.", "Ho is calculated as trivalent, with its 4f electrons held in the core, so their moment and levels are left out. Its PAW file is pslibrary's, regenerated with an added f projector that was set by agreement with VASP.", "The gap in r²SCAN is usually too narrow, but the 4f levels that are left out, above all Pr's and Tb's, can really lie inside a wide gap, and make the real one narrower still.", "The ground state's values with spin–orbit coupling are our DFT code's without it, plus the changes that VASP finds in r²SCAN, since our DFT code can't add it with our PAW files that hold 4f electrons in the core."], "caution": "Some of these results are doubtful; see the notes after them.", "values": {"surface_energy_J_per_m2": 0.76, "ionisation_energy_eV": 7.83, "electron_affinity_eV": 3.74, "ionisation_energy_hse06_eV": 8.6, "electron_affinity_hse06_eV": 3.45, "gap_at_face_eV": 3.65, "filled_surface_states_above_valence_top_eV": 0.44, "tensile_surface_stress_averaged_over_directions_N_per_m": 1.5, "outer_atoms_move_out_from_slab_middle_A": {"O": 0.29}}, "structure": {"cell": {"a": 10.626, "b": 10.318, "c": 7.532, "beta": 130.8}, "sites": [["K", "4e", 0, 0.2006, 0.25], ["Ho", "4e", 0, 0.7721, 0.25], ["W", "8f", 0.1971, 0.5005, 0.7362], ["O", "8f", 0.0235, 0.3914, 0.9701], ["O", "8f", 0.1252, 0.0816, 0.6883], ["O", "8f", 0.1916, 0.4238, 0.444], ["O", "8f", 0.2248, 0.1579, 0.1243]], "relaxed_in": "r²SCAN", "starting_structure": "a calculated one from the Materials Project", "slab": {"atoms": 72, "thickness_A": 17.1, "surface_cell": {"a": 7.41, "b": 7.41, "gamma": 91.7}}}, "ground_state": {"method": "r²SCAN", "program": "our DFT code", "energy_above_hull_meV_per_atom": 0, "magnetic_order_without_4f_moments": "none"}, "notes_on_the_results": {"notes": ["Relaxing moves O atoms by up to 1.3 Å, so the values are of a face that has rearranged, and may no longer end as it was cut.", "The surface stress isn't converged with thickness: a thinner slab gives 1.1 N/m."]}, "run_times": {"this_property": ["The learned potential PET-OMat, first guess at the structure, which DFT may not use (24 atoms): 18 s on 4 vCPUs (AMD EPYC).", "The learned potential PET-OMat, screening and relaxations of candidate slabs, 3 runs (at most 128 atoms): from 2.9 min (1 face) to 14 min (12 faces) on 16 vCPUs, summing to 21 min.", "Our DFT code, r²SCAN relaxation in a fixed cell, 7 runs (cell with vacuum): from 34 s (48 atoms, 9 k-points, 8 steps) to 1.8 min (120 atoms, 6 k-points, 7 steps) on 16 vCPUs, summing to 8.1 min.", "Our DFT code, r²SCAN single point, 10 runs (cell with vacuum): from 10 s (48 atoms, 4 k-points) to 57 s (120 atoms, 6 k-points) on 16 vCPUs, summing to 4.2 min.", "Our DFT code, r²SCAN single point, 3 runs (24 atoms): from 10 s (45 k-points) to 23 s (42 k-points) on 4 vCPUs (AMD EPYC), summing to 45 s.", "Our DFT code, r²SCAN single point with band energies, 3 runs (cell with vacuum): from 49 s (72 atoms, 9 k-points, bands at 20 k-points) to 95 s (120 atoms, 6 k-points, bands at 17 k-points) on 16 vCPUs (AMD EPYC), summing to 3.2 min.", "Our DFT code, r²SCAN single point with band energies, 2 runs (24 atoms, bands at 1 k-point): 8 s (16 k-points) and 9 s (3×3×3 k-mesh) on 4 vCPUs (AMD EPYC).", "Our DFT code, HSE06 single point with band energies (24 atoms, 16 k-points, bands at 1 k-point): 60 s on 16 vCPUs (Intel Xeon).", "Our DFT code, HSE06 single point, 2 runs (48 atoms, 4 k-points, cell with vacuum): 11 to 14 min each on 16 vCPUs (AMD EPYC).", "Our DFT code, HSE06 single point (72 atoms, 4 k-points, cell with vacuum): 23 min on 32 vCPUs (AMD EPYC).", "Together these used 29 vCPU-hours.", "These runs were for 4 cuts of its faces together."]}}